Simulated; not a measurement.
{"formula": "Ni15Te12O34Cl10", "space_group": "P-1", "property": "magnetic ordering temperature, exchange couplings and magnons", "method": {"name": "r²SCAN+U (U = 2.4 eV on Ni) fit to collinear orders' energies, with a classical Monte Carlo", "program": "The DFT code and UppASD 6.0.2", "known_error": "On oxides and fluorides with a U it was mostly too low, and came within a quarter of the measured ordering temperature for 7 of 9 in our first test but only 1 of 11 in a second, where it gave 0.1 to 2 times the measured one, and it was far too high for a ferromagnetic iodide."}, "notes": ["These values belong to the calculated collinear order, which may well not be the real one, and another order would have others.", "The couplings are from the energies of collinear orders, with the relaxed crystal held. 29 runs were made, in cells of up to 142 atoms. The k-meshes have 8 to 12 points.", "The Curie–Weiss temperature is much rougher than an ordering temperature, and can have the wrong sign where couplings compete.", "A coupling's neighbours are the number of such pairs that an atom of its first site has, on average.", "With the same couplings, quantum spins S would have mean-field and Curie–Weiss temperatures (S + 1)/S times as large as these classical ones.", "With a U the couplings and magnons may still be too strong. Classical spins order too low, which can hide that in the temperature.", "An element's sites are numbered as they come in the structure.", "The values leave out spin–orbit coupling.", "The remaining notes are on the crystal's structure and ground state.", "In our tests on oxides of divalent Mn or Ni, the gap in r²SCAN with a U was mostly too narrow, by up to 1.8 eV.", "r²SCAN+U can choose the wrong magnetic order, or give one to a crystal that really has none."], "caution": "Some of these results are doubtful; see the notes after them.", "values": {"curie_temperature_K": null, "mean_field_temperature_K": null, "curie_weiss_temperature_K": -31, "model_keeps_the_order": null, "magnon_bandwidth_meV": null, "mean_spins_with_what_they_induce_μB": {"Ni1": 2.0, "Ni2": 2.0, "Ni3": 2.0, "Ni4": 2.0, "Ni5": 2.0, "Ni6": 2.0, "Ni7": 2.0, "Ni8": 2.0}, "chief_couplings": [{"pair": "Ni2–Ni5", "distance_Å": 3.3, "neighbours": 1, "spins": "parallel", "J_meV": 2.3}, {"pair": "Ni1–Ni6", "distance_Å": 3.31, "neighbours": 2, "spins": "half opposed", "J_meV": -1.7}, {"pair": "Ni5–Ni6", "distance_Å": 3.39, "neighbours": 1, "spins": "opposed", "J_meV": -1.3}, {"pair": "Ni3–Ni6", "distance_Å": 3.41, "neighbours": 1, "spins": "parallel", "J_meV": 1.5}, {"pair": "Ni6–Ni8", "distance_Å": 3.71, "neighbours": 1, "spins": "opposed", "J_meV": -5.6}, {"pair": "Ni1–Ni7", "distance_Å": 3.72, "neighbours": 2, "spins": "opposed", "J_meV": -2.8}, {"pair": "Ni1–Ni3", "distance_Å": 3.73, "neighbours": 2, "spins": "half opposed", "J_meV": -3.0}, {"pair": "Ni2–Ni4", "distance_Å": 3.74, "neighbours": 1, "spins": "opposed", "J_meV": -9.8}, {"pair": "Ni4–Ni8", "distance_Å": 3.78, "neighbours": 1, "spins": "opposed", "J_meV": -8.1}, {"pair": "Ni3–Ni7", "distance_Å": 4.08, "neighbours": 1, "spins": "half opposed", "J_meV": -1.6}]}, "structure": {"cell": {"a": 10.293, "b": 10.417, "c": 11.731, "alpha": 74.11, "beta": 74.16, "gamma": 63.44}, "sites": [["Ni", "1a", 0, 0, 0], ["Ni", "2i", 0.0445, 0.7607, 0.2433], ["Ni", "2i", 0.0739, 0.7113, 0.8313], ["Ni", "2i", 0.1212, 0.4668, 0.0779], ["Ni", "2i", 0.2325, 0.2376, 0.5342], ["Ni", "2i", 0.2494, 0.9414, 0.7519], ["Ni", "2i", 0.2989, 0.9118, 0.1656], ["Ni", "2i", 0.4666, 0.1184, 0.0779], ["Te", "2i", 0.0555, 0.5455, 0.6211], ["Te", "2i", 0.2214, 0.2115, 0.8983], ["Te", "2i", 0.2648, 0.7064, 0.0106], ["Te", "2i", 0.3939, 0.3181, 0.253], ["Te", "2i", 0.4299, 0.431, 0.8158], ["Te", "2i", 0.4444, 0.9426, 0.3809], ["Cl", "2i", 0.085, 0.092, 0.6081], ["Cl", "2i", 0.1109, 0.0967, 0.2673], ["Cl", "2i", 0.2754, 0.7076, 0.3276], ["Cl", "2i", 0.2841, 0.7345, 0.6668], ["Cl", "2i", 0.3871, 0.3603, 0.5437], ["O", "2i", 0.0325, 0.5638, 0.7823], ["O", "2i", 0.0723, 0.3288, 0.0086], ["O", "2i", 0.0898, 0.3454, 0.667], ["O", "2i", 0.1269, 0.8361, 0.9006], ["O", "2i", 0.1276, 0.1059, 0.8694], ["O", "2i", 0.1364, 0.399, 0.402], ["O", "2i", 0.1462, 0.6206, 0.1301], ["O", "2i", 0.162, 0.8695, 0.1007], ["O", "2i", 0.2455, 0.5289, 0.9196], ["O", "2i", 0.3011, 0.3048, 0.1426], ["O", "2i", 0.3419, 0.0558, 0.0052], ["O", "2i", 0.3636, 0.1486, 0.3831], ["O", "2i", 0.3634, 0.0673, 0.6397], ["O", "2i", 0.4315, 0.8248, 0.8255], ["O", "2i", 0.4505, 0.9521, 0.2175], ["O", "2i", 0.4743, 0.4833, 0.1341], ["O", "2i", 0.4904, 0.7514, 0.0814]], "relaxed_in": "r²SCAN+U (U = 2.4 eV on Ni)", "starting_structure": "a measured one from the Crystallography Open Database"}, "ground_state": {"method": "r²SCAN+U", "program": "dft", "energy_above_hull_meV_per_atom": 5, "magnetic_order": "ferrimagnetic", "kind_of_order_is_decided_in_this_method": false}, "notes_on_the_results": {"notes": ["They are fitted to E = −Σ J e·e over pairs of unit vectors, so a positive J favours parallel spins. There are 20 couplings, out to 5.3 Å, which take in those of longer bonds. Of the couplings, 10 are too small to tell from none, and taken as none. The fit has no separate term for 8 bonds within that reach, the shortest at 4.91 Å, so their couplings are either missing or taken in by others. The fit misses the energies by 0.39 meV per spin, where those energies span 8.1 meV per spin. So large a misfit could hide weak couplings that matter, so the results are rough.", "All of one atom's couplings add up to: Ni1 +5.67, Ni2 +12.1, Ni3 +1.49, Ni4 +18.0, Ni5 +3.66, Ni6 +8.48, Ni7 +2.83, Ni8 +13.8 meV. In such a sum each counts as positive where it favours this order. In the model, parallel spins lie 8.2 meV per spin above this order, with the structure held.", "Cooled in UppASD, the model ends in a spiral or canted state, 0.41 meV per spin below this order. That gain is 8.9% of the cooled state's energy. In that state the Ni1–Ni6 pairs at 3.31 Å that are parallel in this order have a mean cosine of −1.00, and the Ni1–Ni3 pairs at 3.73 Å that are parallel in this order have a mean cosine of −1.00. The gain is under twice what the fit misses its own energies by, so it doesn't show which state is really lower.", "In a classical Monte Carlo (UppASD) the cooled state orders at 1.6 K, against 52 K in mean field. Since that state isn't the collinear order that was calculated, neither of its temperatures is given as a value. Its couplings of over a twentieth of the strongest join the spins only into chains. The Monte Carlo's figure then rests on what little holds the order together, and on the shape of the sample that was simulated, so it isn't given as a value. Whether and where the real crystal orders would also depend on quantum fluctuations and on the anisotropy, which is left out. In a ferrimagnet the Curie–Weiss temperature describes only the susceptibility far above the transition, and says little about the transition itself.", "The remaining notes are on the crystal's structure and ground state.", "The magnetic order is undecided, since the lowest states are too close to rank with confidence."]}, "run_times": {"this_property": ["r²SCAN+U single point, 29 runs (spin-polarised): from 32 s (71 atoms, 12 k-points) to 3.6 min (142 atoms, 8 k-points) on 16 vCPUs (Intel Xeon), summing to 44 min.", "UppASD, classical Heisenberg Monte Carlo temperature scan with the model's ground state (15 spins and 20 couplings per cell, supercells of some thousands of spins): 52 s on 16 vCPUs (AMD EPYC).", "Together these used 12 vCPU-hours."]}}